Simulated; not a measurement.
{"material": "amorphous Sn₂Ta₂O₉ on GaN", "family": "amorphous insulators on GaN and silicon carbide", "design": {"channel": "GaN", "host": "Ta", "guest": "Sn", "share": 0.5, "nitrogen": 0}, "what": "one periodic stack of amorphous Sn₂Ta₂O₉ and GaN(0001), with two interfaces", "formula": "Ga120Sn16Ta16H18N120O81", "method": "Quenched from the melt with the learned potential PET-MAD, and partly relaxed in r²SCAN with the channel's inner planes held. The barriers use this stack's line-up, HSE06 edges for the channel, and dielectric-dependent PBE0 edges for the vibrating glass. The channel is two mirrored halves, whose backs are capped with hydrogen and face each other across a gap.", "check_against_measurements": {"summary": "Barriers for holes were compared with 18 photoemission values from three groups, mostly of simple oxides on GaN. A change of insulator within one group's values was 0.63 eV off, against 1.03 eV for predicting no change, but among the metal oxides alone it was hardly better than predicting no change. Barriers for electrons failed the same check (1.6 eV off, no better than no change), and oxynitrides, the interface's own dipole and the other properties are unchecked.", "properties": {"barrier for holes": {"bar": "missed, with an error in a change of 0.63 eV, where 0.5 was allowed and predicting no change gives 1.03", "least_change_taken_as_resolved": "0.65 eV"}}, "failed": {"barrier for electrons": "an error in a change of 1.63 eV, against a bar of 0.50 and 1.60 for predicting no change"}}, "known_limit": "Against 12 measured cases on GaN and SiC, ten of this method's conduction edges were within about 0.8 eV, as often high as low. MgO's was about 3 eV too low, and that of an oxide of Al and Ti 1.5 eV too high. So a change in the barrier for electrons between insulators was no better than predicting none.", "caveats": ["By our own rule, a cell is partly crystallised if its cations' strongest Bragg peak is over half a perfect crystal's. Glassy ones have 0.15 to 0.4 of it, and some lie between.", "The hybrid's gaps of these glasses can miss those of real films by about 2 eV either way. Silica's is 9.9 eV against a measured 8.9 (Afanas'ev and Stesmans, 2000), and MgO's barriers on GaN are 2.3 eV for holes and 0.1 for electrons, against a measured 1.2 and 2.8 (Supardan and colleagues, 2019)."], "against_photoemission": "This very pair wasn't compared. In the check's Ta₂O₅ on GaN, the insulator's conduction edge over the channel's valence edge is 0.78 eV above one group's measured value, and the barrier for holes is 0.44 eV above one group's measured value. This design may miss by another amount.", "quench_ps": 13.8, "partly_crystallised": false, "strongest_bragg_peak_of_the_cations": 0.296, "barriers_ev": {"electrons": 0.42, "holes": 1.0}, "r2scan_gap_at_one_k_point_ev": 2.299, "largest_force_left_ev_angstrom": 0.337, "structure_from_learned_potential": {"lattice_angstrom": [[9.567, 5.524, 0.0], [-9.567, 5.524, 0.0], [0.0, 0.0, 44.837]], "sites_fractional": [["Ga", 0.0014, 0.5027, 0.6254], ["Ga", 0.1685, 0.8352, 0.6245], ["Ga", 0.9984, 0.0033, 0.6238], ["Ga", 0.167, 0.3364, 0.625], ["Ga", 0.3357, 0.6682, 0.626], ["Ga", 0.3327, 0.1677, 0.6243], ["Ga", 0.4987, 0.5023, 0.6241], ["Ga", 0.6671, 0.8362, 0.6219], ["Ga", 0.4991, 0.0055, 0.6272], ["Ga", 0.6627, 0.3361, 0.6295], ["Ga", 0.8383, 0.6729, 0.6299], ["Ga", 0.8353, 0.1731, 0.6241], ["N", 0.1685, 0.6679, 0.6114], ["N", 0.3322, 0.0022, 0.6104], ["N", 0.1673, 0.1702, 0.6108], ["N", 0.3321, 0.5026, 0.6105], ["N", 0.4976, 0.8369, 0.6116], ["N", 0.4994, 0.335, 0.6116], ["N", 0.6698, 0.6675, 0.6119], ["N", 0.8341, 0.0061, 0.6094], ["N", 0.6676, 0.173, 0.6124], ["N", 0.8328, 0.5025, 0.6137], ["N", 0.0016, 0.8366, 0.6117], ["N", 0.0019, 0.3377, 0.6106], ["Ga", 0.167, 0.6665, 0.5679], ["Ga", 0.3333, 0.0001, 0.5676], ["Ga", 0.167, 0.1673, 0.5676], ["Ga", 0.3329, 0.5004, 0.5675], ["Ga", 0.4987, 0.834, 0.568], ["Ga", 0.5006, 0.3332, 0.5681], ["Ga", 0.6681, 0.6663, 0.5681], ["Ga", 0.834, 0.0015, 0.5668], ["Ga", 0.6664, 0.1679, 0.5687], ["Ga", 0.8326, 0.5002, 0.5694], ["Ga", 0.9997, 0.8329, 0.5682], ["Ga", 0.0004, 0.334, 0.5675], ["N", 0.0, 0.5, 0.5536], ["N", 0.1667, 0.8333, 0.5536], ["N", 0.0, 0.0, 0.5536], ["N", 0.1667, 0.3333, 0.5536], ["N", 0.3333, 0.6667, 0.5536], ["N", 0.3333, 0.1667, 0.5536], ["N", 0.5, 0.5, 0.5536], ["N", 0.6667, 0.8333, 0.5536], ["N", 0.5, 0.0, 0.5536], ["N", 0.6667, 0.3333, 0.5536], ["N", 0.8333, 0.6667, 0.5536], ["N", 0.8333, 0.1667, 0.5536], ["Ga", 0.0, 0.5, 0.5099], ["Ga", 0.1667, 0.8333, 0.5099], ["Ga", 0.0, 0.0, 0.5099], ["Ga", 0.1667, 0.3333, 0.5099], ["Ga", 0.3333, 0.6667, 0.5099], ["Ga", 0.3333, 0.1667, 0.5099], ["Ga", 0.5, 0.5, 0.5099], ["Ga", 0.6667, 0.8333, 0.5099], ["Ga", 0.5, 0.0, 0.5099], ["Ga", 0.6667, 0.3333, 0.5099], ["Ga", 0.8333, 0.6667, 0.5099], ["Ga", 0.8333, 0.1667, 0.5099], ["N", 0.1667, 0.6667, 0.4956], ["N", 0.3333, 1.0, 0.4956], ["N", 0.1667, 0.1667, 0.4956], ["N", 0.3333, 0.5, 0.4956], ["N", 0.5, 0.8333, 0.4956], ["N", 0.5, 0.3333, 0.4956], ["N", 0.6667, 0.6667, 0.4956], ["N", 0.8333, 1.0, 0.4956], ["N", 0.6667, 0.1667, 0.4956], ["N", 0.8333, 0.5, 0.4956], ["N", 0.0, 0.8333, 0.4956], ["N", 1.0, 0.3333, 0.4956], ["Ga", 0.1667, 0.6667, 0.452], ["Ga", 0.3333, 1.0, 0.452], ["Ga", 0.1667, 0.1667, 0.452], ["Ga", 0.3333, 0.5, 0.452], ["Ga", 0.5, 0.8333, 0.452], ["Ga", 0.5, 0.3333, 0.452], ["Ga", 0.6667, 0.6667, 0.452], ["Ga", 0.8333, 1.0, 0.452], ["Ga", 0.6667, 0.1667, 0.452], ["Ga", 0.8333, 0.5, 0.452], ["Ga", 0.0, 0.8333, 0.452], ["Ga", 1.0, 0.3333, 0.452], ["N", 0.0, 0.5, 0.4377], ["N", 0.1667, 0.8333, 0.4377], ["N", 0.0, 0.0, 0.4377], ["N", 0.1667, 0.3333, 0.4377], ["N", 0.3333, 0.6667, 0.4377], ["N", 0.3333, 0.1667, 0.4377], ["N", 0.5, 0.5, 0.4377], ["N", 0.6667, 0.8333, 0.4377], ["N", 0.5, 0.0, 0.4377], ["N", 0.6667, 0.3333, 0.4377], ["N", 0.8333, 0.6667, 0.4377], ["N", 0.8333, 0.1667, 0.4377], ["Ga", 0.0, 0.5, 0.3941], ["Ga", 0.1667, 0.8333, 0.3941], ["Ga", 0.0, 0.0, 0.3941], ["Ga", 0.1667, 0.3333, 0.3941], ["Ga", 0.3333, 0.6667, 0.3941], ["Ga", 0.3333, 0.1667, 0.3941], ["Ga", 0.5, 0.5, 0.3941], ["Ga", 0.6667, 0.8333, 0.3941], ["Ga", 0.5, 0.0, 0.3941], ["Ga", 0.6667, 0.3333, 0.3941], ["Ga", 0.8333, 0.6667, 0.3941], ["Ga", 0.8333, 0.1667, 0.3941], ["N", 0.1667, 0.6667, 0.3798], ["N", 0.3333, 1.0, 0.3798], ["N", 0.1667, 0.1667, 0.3798], ["N", 0.3333, 0.5, 0.3798], ["N", 0.5, 0.8333, 0.3798], ["N", 0.5, 0.3333, 0.3798], ["N", 0.6667, 0.6667, 0.3798], ["N", 0.8333, 1.0, 0.3798], ["N", 0.6667, 0.1667, 0.3798], ["N", 0.8333, 0.5, 0.3798], ["N", 0.0, 0.8333, 0.3798], ["N", 1.0, 0.3333, 0.3798], ["H", 0.3333, 1.0, 0.357], ["H", 0.1667, 0.1667, 0.357], ["H", 0.3333, 0.5, 0.357], ["H", 0.5, 0.8333, 0.357], ["H", 0.6667, 0.6667, 0.357], ["H", 0.6667, 0.1667, 0.357], ["H", 0.8333, 0.5, 0.357], ["H", 0.0, 0.8333, 0.357], ["H", 1.0, 0.3333, 0.357], ["Ga", 0.9972, 0.496, 0.0001], ["Ga", 0.1625, 0.826, 0.0006], ["Ga", 0.9911, 0.9951, 0.9999], ["Ga", 0.1675, 0.3326, 0.0027], ["Ga", 0.331, 0.6609, 0.9999], ["Ga", 0.3217, 0.1567, 0.9992], ["Ga", 0.4968, 0.4951, 0.9997], ["Ga", 0.6606, 0.8278, 0.9995], ["Ga", 0.4967, 0.9981, 1.0], ["Ga", 0.6585, 0.3259, 0.0015], ["Ga", 0.8276, 0.6582, 0.0003], ["Ga", 0.8351, 0.1659, 0.0009], ["N", 0.1652, 0.6605, 0.0148], ["N", 0.3279, 0.9944, 0.0143], ["N", 0.1586, 0.16, 0.0149], ["N", 0.3359, 0.4991, 0.0157], ["N", 0.4957, 0.8311, 0.0139], ["N", 0.4887, 0.3249, 0.0144], ["N", 0.6637, 0.6624, 0.0141], ["N", 0.8263, 0.9952, 0.0146], ["N", 0.6663, 0.1631, 0.0144], ["N", 0.8285, 0.493, 0.0149], ["N", 0.9941, 0.8286, 0.0137], ["N", 0.9983, 0.3314, 0.0154], ["Ga", 0.1669, 0.6657, 0.0579], ["Ga", 0.3327, 0.9995, 0.0576], ["Ga", 0.1659, 0.1655, 0.058], ["Ga", 0.3344, 0.5005, 0.0583], ["Ga", 0.4995, 0.8331, 0.0574], ["Ga", 0.4978, 0.3323, 0.0577], ["Ga", 0.6663, 0.6662, 0.0576], ["Ga", 0.8326, 0.9993, 0.0578], ["Ga", 0.6669, 0.1661, 0.0579], ["Ga", 0.8332, 0.4992, 0.058], ["Ga", 0.9992, 0.8329, 0.0575], ["Ga", 0.9997, 0.3334, 0.0583], ["N", 0.0, 0.5, 0.0722], ["N", 0.1667, 0.8333, 0.0722], ["N", 0.0, 0.0, 0.0722], ["N", 0.1667, 0.3333, 0.0722], ["N", 0.3333, 0.6667, 0.0722], ["N", 0.3333, 0.1667, 0.0722], ["N", 0.5, 0.5, 0.0722], ["N", 0.6667, 0.8333, 0.0722], ["N", 0.5, 0.0, 0.0722], ["N", 0.6667, 0.3333, 0.0722], ["N", 0.8333, 0.6667, 0.0722], ["N", 0.8333, 0.1667, 0.0722], ["Ga", 0.0, 0.5, 0.1158], ["Ga", 0.1667, 0.8333, 0.1158], ["Ga", 0.0, 0.0, 0.1158], ["Ga", 0.1667, 0.3333, 0.1158], ["Ga", 0.3333, 0.6667, 0.1158], ["Ga", 0.3333, 0.1667, 0.1158], ["Ga", 0.5, 0.5, 0.1158], ["Ga", 0.6667, 0.8333, 0.1158], ["Ga", 0.5, 0.0, 0.1158], ["Ga", 0.6667, 0.3333, 0.1158], ["Ga", 0.8333, 0.6667, 0.1158], ["Ga", 0.8333, 0.1667, 0.1158], ["N", 0.1667, 0.6667, 0.1301], ["N", 0.3333, 1.0, 0.1301], ["N", 0.1667, 0.1667, 0.1301], ["N", 0.3333, 0.5, 0.1301], ["N", 0.5, 0.8333, 0.1301], ["N", 0.5, 0.3333, 0.1301], ["N", 0.6667, 0.6667, 0.1301], ["N", 0.8333, 1.0, 0.1301], ["N", 0.6667, 0.1667, 0.1301], ["N", 0.8333, 0.5, 0.1301], ["N", 0.0, 0.8333, 0.1301], ["N", 1.0, 0.3333, 0.1301], ["Ga", 0.1667, 0.6667, 0.1738], ["Ga", 0.3333, 1.0, 0.1738], ["Ga", 0.1667, 0.1667, 0.1738], ["Ga", 0.3333, 0.5, 0.1738], ["Ga", 0.5, 0.8333, 0.1738], ["Ga", 0.5, 0.3333, 0.1738], ["Ga", 0.6667, 0.6667, 0.1738], ["Ga", 0.8333, 1.0, 0.1738], ["Ga", 0.6667, 0.1667, 0.1738], ["Ga", 0.8333, 0.5, 0.1738], ["Ga", 0.0, 0.8333, 0.1738], ["Ga", 1.0, 0.3333, 0.1738], ["N", 0.0, 0.5, 0.188], ["N", 0.1667, 0.8333, 0.188], ["N", 0.0, 0.0, 0.188], ["N", 0.1667, 0.3333, 0.188], ["N", 0.3333, 0.6667, 0.188], ["N", 0.3333, 0.1667, 0.188], ["N", 0.5, 0.5, 0.188], ["N", 0.6667, 0.8333, 0.188], ["N", 0.5, 0.0, 0.188], ["N", 0.6667, 0.3333, 0.188], ["N", 0.8333, 0.6667, 0.188], ["N", 0.8333, 0.1667, 0.188], ["Ga", 0.0, 0.5, 0.2317], ["Ga", 0.1667, 0.8333, 0.2317], ["Ga", 0.0, 0.0, 0.2317], ["Ga", 0.1667, 0.3333, 0.2317], ["Ga", 0.3333, 0.6667, 0.2317], ["Ga", 0.3333, 0.1667, 0.2317], ["Ga", 0.5, 0.5, 0.2317], ["Ga", 0.6667, 0.8333, 0.2317], ["Ga", 0.5, 0.0, 0.2317], ["Ga", 0.6667, 0.3333, 0.2317], ["Ga", 0.8333, 0.6667, 0.2317], ["Ga", 0.8333, 0.1667, 0.2317], ["N", 0.1667, 0.6667, 0.246], ["N", 0.3333, 1.0, 0.246], ["N", 0.1667, 0.1667, 0.246], ["N", 0.3333, 0.5, 0.246], ["N", 0.5, 0.8333, 0.246], ["N", 0.5, 0.3333, 0.246], ["N", 0.6667, 0.6667, 0.246], ["N", 0.8333, 1.0, 0.246], ["N", 0.6667, 0.1667, 0.246], ["N", 0.8333, 0.5, 0.246], ["N", 0.0, 0.8333, 0.246], ["N", 1.0, 0.3333, 0.246], ["H", 0.3333, 1.0, 0.2687], ["H", 0.1667, 0.1667, 0.2687], ["H", 0.3333, 0.5, 0.2687], ["H", 0.5, 0.8333, 0.2687], ["H", 0.6667, 0.6667, 0.2687], ["H", 0.6667, 0.1667, 0.2687], ["H", 0.8333, 0.5, 0.2687], ["H", 0.0, 0.8333, 0.2687], ["H", 1.0, 0.3333, 0.2687], ["O", 0.8989, 0.4569, 0.7847], ["Ta", 0.6637, 0.6764, 0.8215], ["O", 0.7576, 0.8583, 0.8349], ["O", 0.4362, 0.7216, 0.8369], ["Ta", 0.2746, 0.9827, 0.8641], ["O", 0.822, 0.9512, 0.8943], ["O", 0.031, 0.7846, 0.7902], ["Sn", 0.6343, 0.18, 0.8328], ["O", 0.689, 0.8692, 0.6614], ["O", 0.9881, 0.028, 0.6642], ["O", 0.1887, 0.4939, 0.7118], ["O", 0.8622, 0.1956, 0.6661], ["Sn", 0.8768, 0.4276, 0.8841], ["O", 0.3525, 0.6443, 0.9596], ["Ta", 0.6567, 0.4577, 0.933], ["O", 0.0566, 0.6807, 0.7192], ["O", 0.0109, 0.1495, 0.857], ["Ta", 0.149, 0.3088, 0.8737], ["O", 0.2941, 0.5359, 0.7821], ["O", 0.0339, 0.4994, 0.6666], ["O", 0.1253, 0.7743, 0.9617], ["O", 0.0514, 0.5962, 0.9057], ["Ta", 0.1076, 0.9785, 0.7974], ["Ta", 0.3368, 0.6983, 0.8016], ["O", 0.5303, 0.5352, 0.8462], ["O", 0.2735, 0.0388, 0.7759], ["O", 0.2796, 0.4666, 0.9062], ["Sn", 0.1922, 0.676, 0.693], ["O", 0.9555, 0.9789, 0.7787], ["O", 0.19, 0.4047, 0.8363], ["O", 0.6202, 0.3733, 0.7435], ["Sn", 0.7865, 0.9834, 0.9351], ["O", 0.6665, 0.0103, 0.7072], ["O", 0.6308, 0.3496, 0.8549], ["O", 0.8069, 0.5634, 0.9049], ["Ta", 0.8079, 0.0024, 0.6875], ["O", 0.8127, 0.6085, 0.9594], ["O", 0.7174, 0.1327, 0.7571], ["O", 0.1215, 0.9366, 0.8392], ["O", 0.8302, 0.6765, 0.7423], ["Sn", 0.8029, 0.0412, 0.8569], ["O", 0.5888, 0.6457, 0.7838], ["O", 0.7944, 0.6222, 0.8171], ["O", 0.2554, 0.1048, 0.9602], ["O", 0.5076, 0.2859, 0.9103], ["O", 0.1628, 0.6677, 0.8102], ["Sn", 0.5283, 0.9004, 0.7382], ["Sn", 0.5288, 0.3548, 0.7007], ["O", 0.3105, 0.2837, 0.8679], ["Sn", 0.6738, 0.7112, 0.7424], ["O", 0.034, 0.2635, 0.7757], ["Sn", 0.0362, 0.3455, 0.9397], ["Ta", 0.9893, 0.6775, 0.9325], ["O", 0.9954, 0.1756, 0.7114], ["O", 0.9603, 0.9841, 0.9583], ["O", 0.161, 0.3307, 0.6666], ["O", 0.8696, 0.1714, 0.9594], ["Ta", 0.2028, 0.3368, 0.7958], ["O", 0.427, 0.8551, 0.777], ["Sn", 0.156, 0.1625, 0.6899], ["Sn", 0.7639, 0.3278, 0.7562], ["O", 0.7839, 0.113, 0.8148], ["Ta", 0.0015, 0.3446, 0.6937], ["O", 0.5571, 0.541, 0.7154], ["Sn", 0.9546, 0.7786, 0.7077], ["Sn", 0.3309, 0.0023, 0.6908], ["O", 0.5182, 0.5063, 0.9579], ["Ta", 0.3835, 0.5332, 0.6975], ["O", 0.9882, 0.4815, 0.959], ["O", 0.1391, 0.981, 0.708], ["O", 0.4379, 0.0083, 0.8971], ["O", 0.4651, 0.499, 0.6643], ["O", 0.3164, 0.1608, 0.6663], ["O", 0.5991, 0.9925, 0.8532], ["O", 0.196, 0.8278, 0.6654], ["O", 0.6817, 0.069, 0.9162], ["O", 0.9474, 0.5417, 0.8479], ["O", 0.4313, 0.1587, 0.7216], ["Ta", 0.9633, 0.6092, 0.8096], ["O", 0.0966, 0.1884, 0.915], ["O", 0.7958, 0.2433, 0.8612], ["O", 0.7464, 0.33, 0.9194], ["O", 0.2598, 0.8062, 0.8652], ["O", 0.8867, 0.3623, 0.7204], ["O", 0.0096, 0.3477, 0.896], ["O", 0.1887, 0.3567, 0.9629], ["O", 0.0187, 0.8476, 0.917], ["Ta", 0.428, 0.5884, 0.9296], ["O", 0.4989, 0.7486, 0.9052], ["O", 0.83, 0.8761, 0.7127], ["O", 0.2379, 0.0611, 0.8973], ["O", 0.8682, 0.6973, 0.6692], ["O", 0.3382, 0.6531, 0.6685], ["O", 0.4854, 0.704, 0.7235], ["O", 0.6082, 0.3073, 0.962], ["O", 0.6545, 0.3668, 0.6696], ["O", 0.6026, 0.2443, 0.7924], ["O", 0.5585, 0.5285, 0.905], ["Sn", 0.4391, 0.222, 0.7665], ["O", 0.4932, 0.0449, 0.6657], ["Ta", 0.5668, 0.1381, 0.9261], ["Ta", 0.1229, 0.0445, 0.9301], ["Ta", 0.503, 0.3883, 0.8731], ["O", 0.4966, 0.0286, 0.96], ["O", 0.3237, 0.3342, 0.7104], ["O", 0.3596, 0.3409, 0.7757], ["O", 0.3503, 0.8582, 0.7158], ["Sn", 0.846, 0.076, 0.7763], ["O", 0.6547, 0.8223, 0.9587], ["Sn", 0.4474, 0.8374, 0.8747], ["O", 0.1719, 0.1676, 0.812], ["O", 0.4226, 0.0967, 0.8396], ["O", 0.6872, 0.8901, 0.7599]]}, "structure_after_r2scan": {"lattice_angstrom": [[9.567, 5.524, 0.0], [-9.567, 5.524, 0.0], [0.0, 0.0, 44.837]], "sites_fractional": [["Ga", 0.0057, 0.5049, 0.6251], ["Ga", 0.1726, 0.8373, 0.6247], ["Ga", 0.0021, 0.0053, 0.624], ["Ga", 0.1704, 0.3375, 0.6247], ["Ga", 0.3393, 0.6698, 0.6262], ["Ga", 0.3354, 0.1689, 0.6241], ["Ga", 0.5023, 0.5042, 0.624], ["Ga", 0.6706, 0.8382, 0.6223], ["Ga", 0.5026, 0.0075, 0.6268], ["Ga", 0.6665, 0.3384, 0.6287], ["Ga", 0.8423, 0.6746, 0.6299], ["Ga", 0.8388, 0.1751, 0.6242], ["N", 0.1726, 0.6703, 0.6114], ["N", 0.3357, 0.0039, 0.6103], ["N", 0.1702, 0.1716, 0.6106], ["N", 0.3355, 0.5043, 0.6106], ["N", 0.5013, 0.8385, 0.6117], ["N", 0.5021, 0.3367, 0.6115], ["N", 0.6736, 0.6699, 0.612], ["N", 0.8376, 0.0081, 0.6097], ["N", 0.6713, 0.1749, 0.6123], ["N", 0.8369, 0.5048, 0.6135], ["N", 0.0054, 0.8387, 0.6119], ["N", 0.0053, 0.3393, 0.6106], ["Ga", 0.1676, 0.667, 0.5679], ["Ga", 0.3336, 0.0003, 0.5675], ["Ga", 0.1672, 0.1673, 0.5675], ["Ga", 0.3333, 0.5007, 0.5675], ["Ga", 0.4992, 0.8342, 0.5681], ["Ga", 0.5007, 0.3335, 0.568], ["Ga", 0.6687, 0.6668, 0.5682], ["Ga", 0.8344, 0.0017, 0.567], ["Ga", 0.667, 0.1681, 0.5686], ["Ga", 0.8333, 0.5007, 0.5692], ["Ga", 0.0002, 0.8333, 0.5683], ["Ga", 0.0007, 0.3342, 0.5675], ["N", 0.0, 0.5, 0.5536], ["N", 0.1667, 0.8333, 0.5536], ["N", 0.0, 0.0, 0.5536], ["N", 0.1667, 0.3333, 0.5536], ["N", 0.3333, 0.6667, 0.5536], ["N", 0.3333, 0.1667, 0.5536], ["N", 0.5, 0.5, 0.5536], ["N", 0.6667, 0.8333, 0.5536], ["N", 0.5, 0.0, 0.5536], ["N", 0.6667, 0.3333, 0.5536], ["N", 0.8333, 0.6667, 0.5536], ["N", 0.8333, 0.1667, 0.5536], ["Ga", 0.0, 0.5, 0.5099], ["Ga", 0.1667, 0.8333, 0.5099], ["Ga", 0.0, 0.0, 0.5099], ["Ga", 0.1667, 0.3333, 0.5099], ["Ga", 0.3333, 0.6667, 0.5099], ["Ga", 0.3333, 0.1667, 0.5099], ["Ga", 0.5, 0.5, 0.5099], ["Ga", 0.6667, 0.8333, 0.5099], ["Ga", 0.5, 0.0, 0.5099], ["Ga", 0.6667, 0.3333, 0.5099], ["Ga", 0.8333, 0.6667, 0.5099], ["Ga", 0.8333, 0.1667, 0.5099], ["N", 0.1667, 0.6667, 0.4956], ["N", 0.3333, 1.0, 0.4956], ["N", 0.1667, 0.1667, 0.4956], ["N", 0.3333, 0.5, 0.4956], ["N", 0.5, 0.8333, 0.4956], ["N", 0.5, 0.3333, 0.4956], ["N", 0.6667, 0.6667, 0.4956], ["N", 0.8333, 1.0, 0.4956], ["N", 0.6667, 0.1667, 0.4956], ["N", 0.8333, 0.5, 0.4956], ["N", 0.0, 0.8333, 0.4956], ["N", 1.0, 0.3333, 0.4956], ["Ga", 0.1667, 0.6667, 0.452], ["Ga", 0.3333, 1.0, 0.452], ["Ga", 0.1667, 0.1667, 0.452], ["Ga", 0.3333, 0.5, 0.452], ["Ga", 0.5, 0.8333, 0.452], ["Ga", 0.5, 0.3333, 0.452], ["Ga", 0.6667, 0.6667, 0.452], ["Ga", 0.8333, 1.0, 0.452], ["Ga", 0.6667, 0.1667, 0.452], ["Ga", 0.8333, 0.5, 0.452], ["Ga", 0.0, 0.8333, 0.452], ["Ga", 1.0, 0.3333, 0.452], ["N", 0.0, 0.5, 0.4377], ["N", 0.1667, 0.8333, 0.4377], ["N", 0.0, 0.0, 0.4377], ["N", 0.1667, 0.3333, 0.4377], ["N", 0.3333, 0.6667, 0.4377], ["N", 0.3333, 0.1667, 0.4377], ["N", 0.5, 0.5, 0.4377], ["N", 0.6667, 0.8333, 0.4377], ["N", 0.5, 0.0, 0.4377], ["N", 0.6667, 0.3333, 0.4377], ["N", 0.8333, 0.6667, 0.4377], ["N", 0.8333, 0.1667, 0.4377], ["Ga", 0.0, 0.5, 0.3941], ["Ga", 0.1667, 0.8333, 0.3941], ["Ga", 0.0, 0.0, 0.3941], ["Ga", 0.1667, 0.3333, 0.3941], ["Ga", 0.3333, 0.6667, 0.3941], ["Ga", 0.3333, 0.1667, 0.3941], ["Ga", 0.5, 0.5, 0.3941], ["Ga", 0.6667, 0.8333, 0.3941], ["Ga", 0.5, 0.0, 0.3941], ["Ga", 0.6667, 0.3333, 0.3941], ["Ga", 0.8333, 0.6667, 0.3941], ["Ga", 0.8333, 0.1667, 0.3941], ["N", 0.1667, 0.6667, 0.3798], ["N", 0.3333, 1.0, 0.3798], ["N", 0.1667, 0.1667, 0.3798], ["N", 0.3333, 0.5, 0.3798], ["N", 0.5, 0.8333, 0.3798], ["N", 0.5, 0.3333, 0.3798], ["N", 0.6667, 0.6667, 0.3798], ["N", 0.8333, 1.0, 0.3798], ["N", 0.6667, 0.1667, 0.3798], ["N", 0.8333, 0.5, 0.3798], ["N", 0.0, 0.8333, 0.3798], ["N", 1.0, 0.3333, 0.3798], ["H", 0.3333, 1.0, 0.357], ["H", 0.1667, 0.1667, 0.357], ["H", 0.3333, 0.5, 0.357], ["H", 0.5, 0.8333, 0.357], ["H", 0.6667, 0.6667, 0.357], ["H", 0.6667, 0.1667, 0.357], ["H", 0.8333, 0.5, 0.357], ["H", 0.0, 0.8333, 0.357], ["H", 1.0, 0.3333, 0.357], ["Ga", 0.9964, 0.4969, 0.0013], ["Ga", 0.1654, 0.827, 0.0008], ["Ga", 0.994, 0.9968, 0.9994], ["Ga", 0.1611, 0.3309, 0.0001], ["Ga", 0.3314, 0.6604, 0.9987], ["Ga", 0.3214, 0.1553, 0.9988], ["Ga", 0.4966, 0.4935, 0.0015], ["Ga", 0.6606, 0.8243, 0.9996], ["Ga", 0.4977, 0.0, 0.9995], ["Ga", 0.6637, 0.3267, 0.0024], ["Ga", 0.8305, 0.6621, 0.0019], ["Ga", 0.831, 0.1608, 0.0016], ["N", 0.1669, 0.6606, 0.0147], ["N", 0.3299, 0.9952, 0.0142], ["N", 0.1601, 0.1629, 0.014], ["N", 0.3316, 0.4952, 0.0145], ["N", 0.4966, 0.8312, 0.013], ["N", 0.4917, 0.323, 0.0137], ["N", 0.6635, 0.6609, 0.015], ["N", 0.8269, 0.992, 0.0145], ["N", 0.6656, 0.162, 0.0151], ["N", 0.8295, 0.4958, 0.0156], ["N", 0.9978, 0.8312, 0.0138], ["N", 0.9945, 0.3294, 0.0152], ["Ga", 0.1674, 0.6659, 0.0579], ["Ga", 0.3333, 0.9998, 0.0576], ["Ga", 0.1659, 0.1664, 0.0575], ["Ga", 0.3328, 0.4996, 0.0578], ["Ga", 0.4994, 0.8333, 0.0571], ["Ga", 0.498, 0.3315, 0.0577], ["Ga", 0.6664, 0.6664, 0.0583], ["Ga", 0.8327, 0.9987, 0.0579], ["Ga", 0.6667, 0.1657, 0.0583], ["Ga", 0.8333, 0.4996, 0.0586], ["Ga", 0.0001, 0.8337, 0.0577], ["Ga", 0.9996, 0.3331, 0.0582], ["N", 0.0, 0.5, 0.0722], ["N", 0.1667, 0.8333, 0.0722], ["N", 0.0, 0.0, 0.0722], ["N", 0.1667, 0.3333, 0.0722], ["N", 0.3333, 0.6667, 0.0722], ["N", 0.3333, 0.1667, 0.0722], ["N", 0.5, 0.5, 0.0722], ["N", 0.6667, 0.8333, 0.0722], ["N", 0.5, 0.0, 0.0722], ["N", 0.6667, 0.3333, 0.0722], ["N", 0.8333, 0.6667, 0.0722], ["N", 0.8333, 0.1667, 0.0722], ["Ga", 0.0, 0.5, 0.1158], ["Ga", 0.1667, 0.8333, 0.1158], ["Ga", 0.0, 0.0, 0.1158], ["Ga", 0.1667, 0.3333, 0.1158], ["Ga", 0.3333, 0.6667, 0.1158], ["Ga", 0.3333, 0.1667, 0.1158], ["Ga", 0.5, 0.5, 0.1158], ["Ga", 0.6667, 0.8333, 0.1158], ["Ga", 0.5, 0.0, 0.1158], ["Ga", 0.6667, 0.3333, 0.1158], ["Ga", 0.8333, 0.6667, 0.1158], ["Ga", 0.8333, 0.1667, 0.1158], ["N", 0.1667, 0.6667, 0.1301], ["N", 0.3333, 1.0, 0.1301], ["N", 0.1667, 0.1667, 0.1301], ["N", 0.3333, 0.5, 0.1301], ["N", 0.5, 0.8333, 0.1301], ["N", 0.5, 0.3333, 0.1301], ["N", 0.6667, 0.6667, 0.1301], ["N", 0.8333, 1.0, 0.1301], ["N", 0.6667, 0.1667, 0.1301], ["N", 0.8333, 0.5, 0.1301], ["N", 0.0, 0.8333, 0.1301], ["N", 1.0, 0.3333, 0.1301], ["Ga", 0.1667, 0.6667, 0.1738], ["Ga", 0.3333, 1.0, 0.1738], ["Ga", 0.1667, 0.1667, 0.1738], ["Ga", 0.3333, 0.5, 0.1738], ["Ga", 0.5, 0.8333, 0.1738], ["Ga", 0.5, 0.3333, 0.1738], ["Ga", 0.6667, 0.6667, 0.1738], ["Ga", 0.8333, 1.0, 0.1738], ["Ga", 0.6667, 0.1667, 0.1738], ["Ga", 0.8333, 0.5, 0.1738], ["Ga", 0.0, 0.8333, 0.1738], ["Ga", 1.0, 0.3333, 0.1738], ["N", 0.0, 0.5, 0.188], ["N", 0.1667, 0.8333, 0.188], ["N", 0.0, 0.0, 0.188], ["N", 0.1667, 0.3333, 0.188], ["N", 0.3333, 0.6667, 0.188], ["N", 0.3333, 0.1667, 0.188], ["N", 0.5, 0.5, 0.188], ["N", 0.6667, 0.8333, 0.188], ["N", 0.5, 0.0, 0.188], ["N", 0.6667, 0.3333, 0.188], ["N", 0.8333, 0.6667, 0.188], ["N", 0.8333, 0.1667, 0.188], ["Ga", 0.0, 0.5, 0.2317], ["Ga", 0.1667, 0.8333, 0.2317], ["Ga", 0.0, 0.0, 0.2317], ["Ga", 0.1667, 0.3333, 0.2317], ["Ga", 0.3333, 0.6667, 0.2317], ["Ga", 0.3333, 0.1667, 0.2317], ["Ga", 0.5, 0.5, 0.2317], ["Ga", 0.6667, 0.8333, 0.2317], ["Ga", 0.5, 0.0, 0.2317], ["Ga", 0.6667, 0.3333, 0.2317], ["Ga", 0.8333, 0.6667, 0.2317], ["Ga", 0.8333, 0.1667, 0.2317], ["N", 0.1667, 0.6667, 0.246], ["N", 0.3333, 1.0, 0.246], ["N", 0.1667, 0.1667, 0.246], ["N", 0.3333, 0.5, 0.246], ["N", 0.5, 0.8333, 0.246], ["N", 0.5, 0.3333, 0.246], ["N", 0.6667, 0.6667, 0.246], ["N", 0.8333, 1.0, 0.246], ["N", 0.6667, 0.1667, 0.246], ["N", 0.8333, 0.5, 0.246], ["N", 0.0, 0.8333, 0.246], ["N", 1.0, 0.3333, 0.246], ["H", 0.3333, 1.0, 0.2687], ["H", 0.1667, 0.1667, 0.2687], ["H", 0.3333, 0.5, 0.2687], ["H", 0.5, 0.8333, 0.2687], ["H", 0.6667, 0.6667, 0.2687], ["H", 0.6667, 0.1667, 0.2687], ["H", 0.8333, 0.5, 0.2687], ["H", 0.0, 0.8333, 0.2687], ["H", 1.0, 0.3333, 0.2687], ["O", 0.9294, 0.4768, 0.7855], ["Ta", 0.6938, 0.6984, 0.8231], ["O", 0.7952, 0.877, 0.838], ["O", 0.482, 0.7481, 0.8383], ["Ta", 0.3046, 0.9883, 0.8624], ["O", 0.8763, 0.9972, 0.8964], ["O", 0.0672, 0.7958, 0.7859], ["Sn", 0.6646, 0.1877, 0.8312], ["O", 0.6967, 0.8746, 0.6618], ["O", 0.9959, 0.0332, 0.6645], ["O", 0.2018, 0.5006, 0.7113], ["O", 0.8704, 0.1996, 0.6663], ["Sn", 0.9141, 0.439, 0.8822], ["O", 0.36, 0.6446, 0.9587], ["Ta", 0.6701, 0.4761, 0.9374], ["O", 0.0676, 0.6864, 0.7189], ["O", 0.0511, 0.172, 0.8548], ["Ta", 0.1895, 0.32, 0.8759], ["O", 0.3239, 0.5503, 0.7843], ["O", 0.0467, 0.5041, 0.6658], ["O", 0.1453, 0.7874, 0.9612], ["O", 0.0724, 0.6051, 0.9061], ["Ta", 0.1386, 0.9885, 0.7955], ["Ta", 0.3686, 0.7115, 0.8044], ["O", 0.5734, 0.5514, 0.8484], ["O", 0.3021, 0.0498, 0.7731], ["O", 0.3211, 0.4765, 0.9052], ["Sn", 0.204, 0.6826, 0.6931], ["O", 0.9834, 0.9893, 0.7782], ["O", 0.246, 0.4201, 0.8379], ["O", 0.6452, 0.3822, 0.7425], ["Sn", 0.7905, 0.9691, 0.9353], ["O", 0.6756, 0.0178, 0.7077], ["O", 0.653, 0.3484, 0.8539], ["O", 0.8198, 0.5365, 0.9089], ["Ta", 0.8163, 0.0074, 0.6877], ["O", 0.8248, 0.6288, 0.9605], ["O", 0.7619, 0.1591, 0.7554], ["O", 0.1513, 0.9334, 0.8366], ["O", 0.8435, 0.6825, 0.7427], ["Sn", 0.8469, 0.0664, 0.856], ["O", 0.6116, 0.6667, 0.7858], ["O", 0.8293, 0.6529, 0.8155], ["O", 0.2613, 0.1054, 0.9596], ["O", 0.5629, 0.306, 0.9113], ["O", 0.1941, 0.6824, 0.8133], ["Sn", 0.5396, 0.902, 0.7382], ["Sn", 0.5471, 0.3649, 0.7012], ["O", 0.3527, 0.2833, 0.8687], ["Sn", 0.6887, 0.7195, 0.7435], ["O", 0.0706, 0.2766, 0.7777], ["Sn", 0.9917, 0.3363, 0.939], ["Ta", 0.0039, 0.6778, 0.934], ["O", 0.0062, 0.1822, 0.7121], ["O", 0.9693, 0.9921, 0.9577], ["O", 0.1691, 0.3323, 0.6664], ["O", 0.8401, 0.1529, 0.9598], ["Ta", 0.24, 0.3494, 0.7975], ["O", 0.4487, 0.863, 0.7782], ["Sn", 0.1655, 0.1668, 0.6903], ["Sn", 0.7955, 0.3483, 0.7566], ["O", 0.8097, 0.1188, 0.813], ["Ta", 0.0143, 0.3512, 0.693], ["O", 0.5709, 0.547, 0.7163], ["Sn", 0.9652, 0.7837, 0.7077], ["Sn", 0.3422, 0.0091, 0.691], ["O", 0.5231, 0.5021, 0.9598], ["Ta", 0.3959, 0.5386, 0.6978], ["O", 0.9823, 0.4927, 0.9602], ["O", 0.1497, 0.9864, 0.7084], ["O", 0.4774, 0.051, 0.8944], ["O", 0.4778, 0.5088, 0.6644], ["O", 0.319, 0.1597, 0.6658], ["O", 0.644, 0.016, 0.8546], ["O", 0.2072, 0.8336, 0.6655], ["O", 0.6545, 0.0129, 0.9156], ["O", 0.9688, 0.5682, 0.8487], ["O", 0.4476, 0.1693, 0.7209], ["Ta", 0.996, 0.632, 0.8095], ["O", 0.1465, 0.1963, 0.9115], ["O", 0.8408, 0.2679, 0.8564], ["O", 0.8087, 0.2946, 0.9165], ["O", 0.3017, 0.8201, 0.8681], ["O", 0.9084, 0.3834, 0.7195], ["O", 0.0541, 0.3663, 0.8952], ["O", 0.1489, 0.3448, 0.9602], ["O", 0.0086, 0.8362, 0.9179], ["Ta", 0.4543, 0.6017, 0.93], ["O", 0.5322, 0.7513, 0.9034], ["O", 0.8402, 0.8803, 0.7124], ["O", 0.2409, 0.0302, 0.8974], ["O", 0.8783, 0.7003, 0.6693], ["O", 0.3486, 0.659, 0.6687], ["O", 0.4995, 0.7095, 0.7239], ["O", 0.6587, 0.3248, 0.961], ["O", 0.6629, 0.3735, 0.6686], ["O", 0.6332, 0.2562, 0.7913], ["O", 0.5871, 0.5416, 0.9071], ["Sn", 0.4683, 0.2341, 0.7662], ["O", 0.5018, 0.0488, 0.6655], ["Ta", 0.6036, 0.1487, 0.9264], ["Ta", 0.1321, 0.0387, 0.9287], ["Ta", 0.5411, 0.401, 0.8741], ["O", 0.509, 0.0464, 0.9599], ["O", 0.3358, 0.3403, 0.71], ["O", 0.3974, 0.3592, 0.7763], ["O", 0.3622, 0.8641, 0.7161], ["Sn", 0.8783, 0.0917, 0.7744], ["O", 0.6604, 0.8033, 0.9585], ["Sn", 0.4968, 0.8701, 0.8778], ["O", 0.2097, 0.1753, 0.8114], ["O", 0.4514, 0.0867, 0.8353], ["O", 0.7089, 0.9048, 0.7591]]}, "definitions": "The barrier for holes is the channel's valence edge less the insulator's, and that for electrons is the insulator's conduction edge less the channel's. By our own rule, the glass's valence edge passes over one filled level for every 20 anions, which in oxides usually puts it 0.2 to 0.7 eV under the highest, and with nitrogen can put it further. Its conduction edge passes over up to as many empty levels that are spread over fewer than ten atoms.", "run_times": ["r²SCAN and HSE06 on the channel's crystal (4 atoms): 11 s on 16 vCPUs (Intel Xeon).", "melt, quench and vibrations of the glass with PET-MAD, 6 runs (104 atoms): 1,680 to 3,561 s each on 4 vCPUs (AMD EPYC).", "r²SCAN relaxation of the glass in the DFT code, 6 runs (104 atoms): 320 to 1,345 s each on 16 vCPUs (Intel Xeon).", "levels of the glass in the DFT code, once with HSE06 and twice with dielectric-dependent PBE0, 6 runs (104 atoms): 347 to 1,735 s each on 16 vCPUs (Intel Xeon).", "melt and quench of the insulator on the channel with PET-MAD, 10 runs (281 atoms): 1,075 to 1,643 s each on 16 vCPUs (AMD EPYC).", "r²SCAN relaxation of the stack in the DFT code, 10 runs (371 atoms): 473 to 1,008 s each on 16 vCPUs (Intel Xeon)."]}